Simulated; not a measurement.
{"material": "amorphous SiO₂/largely crystalline HfO₂ with an oxide layer of 50% Ho and 50% Tl", "family": "dipole layers between amorphous silica and largely crystalline hafnia", "design": {"dopant": "Ho", "codopant": "Tl", "share": 50}, "added_cations_1e14_per_cm2": {"Ho": 3.63, "Tl": 3.63}, "method": "Learned potentials made this structure. NEP89 quenched the two films, and PET-MAD relaxed them, and then, with every mass set to 25 u, melted the middle of the stack at 5000 K, held it at 3200 K for 4.5 ps, cooled it to 1400 K in 9 ps and then to 100 K, and relaxed it. r²SCAN in our DFT code at 500 eV (PAW, Γ point, dipole correction) then relaxed it for up to 12 steps, towards 0.12 eV/Å. Atoms tagged 0 stayed where the potentials put them, and those tagged 2 moved as one body. The undoped stacks' and crystalline oxides' values were calculated beforehand in our DFT code, with the same PAW files. A threshold shift is the vacuum step of a blank, which is the same stack with a layer of HfO₂, less this stack's. The learned potential is poor for open 4f shells, so it melted Y in place of Ho, and only the DFT relaxation tells the two apart. There Ho is trivalent, with its 4f electrons held in the core, so their levels are left out of the gap.", "check_against_measurements": "This method missed its check: for six elements, differences between mean shifts were 0.32 V off, where 0.25 was allowed and predicting no change gives 0.44. That supports a large change's direction, and not its size. The other quantities are unchecked. No measured shift was compared for Ho. No measured shift was compared for Tl.", "limits": "There is no silicon channel, gate metal or fixed charge, and the layer was put at the interface by hand. The potentials have no explicit long-range electrostatics. PET-MAD's energies favour large dipoles more than r²SCAN's do, so it probably exaggerates differences between layers. The slab's free faces can set its gap. The melt's height is fixed by an assumed volume for each oxide, which the added thickness mostly repeats.", "note": "This is one small glass. Its step scatters from glass to glass by 0.6 to 1.2 V, depending on the layer, so only the mean of many is a prediction. A state's shares are as our DFT code divides it among the atoms, and another division would give other shares.", "caution": "Some of these results are doubtful; see the notes after them.", "zero_of_the_shifts": "The blank only adds HfO₂ to HfO₂, which should shift nothing, yet its vacuum step lies 0.26 ± 0.05 V from that of the stack with no layer, for an unknown cause. So the zero of these shifts is unsure by about that much, and those from the blank were mostly more negative than the measured ones.", "threshold_shift_of_all_cells_V": {"mean": -0.807, "standard_error": 0.076, "cells": 126, "mean_from_the_stack_with_no_layer": -0.536}, "r2SCAN": {"vacuum_step_hafnia_less_silica_eV": -1.454, "slab_gap_eV": 3.317, "highest_filled_state_shares": {"Si": 0.03, "O": 0.55, "Hf": 0.01, "Tl": 0.39, "Ho": 0.02}, "lowest_empty_state_shares": {"Si": 0.01, "O": 0.38, "Hf": 0.15, "Tl": 0.45, "Ho": 0.01}, "threshold_shift_V": -0.019, "largest_force_left_eV_per_angstrom": 0.035, "dopants": {"Ho": {"effective_coordination_number": 5.14, "oxygen_bond_angstrom": 2.249, "share_of_its_oxygens_on_Si": 0.56, "share_of_its_oxygens_on_Hf": 0.44}, "Tl": {"effective_coordination_number": 4.75, "oxygen_bond_angstrom": 2.742, "share_of_its_oxygens_on_Si": 0.59, "share_of_its_oxygens_on_Hf": 0.47}}, "Si_O_Si_bridges": 42, "oxygens_on_one_Si": 12, "O_O_bonds": 0}, "structure_from_the_learned_potentials": {"cell_angstrom": [10.5, 10.5, 29.0], "elements": "Si Si O O O O O Si O O Si O O O Si O O O Si O O Si Si O O O O Si O O O O Si O Si O Si O Si O O O O O Si O Si Si Si O O Si Si O O O O O O Si O O O O O Si O Si Si O Si O O O O Hf O Hf Hf Hf O O O O O O Hf Hf Hf O O O Hf Hf Hf O O O O O Hf O O O O Hf Hf O O Hf O Hf O O O Hf Hf O O O Hf Hf O O Hf O Hf Hf O Hf O Hf O O O O O O O O O O O O O O O Tl O Ho Ho O Ho O Ho O Tl O Tl Tl", "tags": "0001110101000000110010010001101100011110110111111000000001011011000101102221221221121121121221121121222211112222121212121211112221221111111122221111111111111111", "positions_angstrom": [[7.484, 8.54, 6.156], [7.099, 0.85, 6.144], [1.597, 6.34, 5.813], [5.442, 9.899, 11.995], [3.567, 2.6, 11.935], [8.062, 9.841, 11.43], [4.735, 9.194, 8.822], [1.601, 9.984, 11.048], [6.748, 2.186, 5.278], [1.463, 0.67, 9.98], [2.865, 2.581, 6.281], [6.34, 3.605, 7.388], [8.898, 7.745, 6.202], [1.711, 3.65, 5.844], [1.023, 4.974, 6.455], [5.766, 0.5, 7.044], [7.534, 5.844, 12.018], [10.326, 5.854, 12.66], [5.43, 6.338, 5.919], [4.28, 2.982, 5.64], [6.832, 1.602, 11.972], [6.027, 9.98, 8.294], [9.657, 0.68, 7.974], [0.178, 1.962, 11.71], [5.428, 6.012, 7.534], [2.886, 7.628, 7.77], [1.308, 4.886, 8.057], [6.122, 5.684, 11.214], [1.073, 6.613, 10.498], [9.919, 5.189, 6.263], [6.528, 0.275, 9.608], [2.347, 4.879, 12.101], [6.574, 5.019, 8.171], [10.076, 2.051, 8.769], [5.82, 3.424, 5.847], [1.452, 3.278, 9.973], [6.624, 0.182, 11.248], [4.732, 1.843, 17.087], [1.34, 6.185, 12.056], [6.456, 7.503, 5.489], [3.584, 4.434, 9.745], [9.442, 5.138, 10.356], [7.07, 8.876, 7.704], [8.78, 3.738, 12.819], [3.598, 4.106, 11.367], [6.451, 5.002, 9.763], [8.994, 5.054, 11.969], [5.846, 0.855, 16.441], [9.247, 9.257, 10.506], [3.097, 2.569, 7.88], [2.08, 8.963, 5.684], [1.762, 10.338, 6.514], [2.645, 7.499, 6.165], [8.332, 1.097, 7.164], [2.472, 10.2, 7.958], [7.482, 9.965, 5.344], [10.321, 6.966, 8.214], [2.624, 8.892, 10.261], [4.007, 6.961, 5.476], [10.11, 6.535, 9.795], [2.369, 10.307, 12.423], [2.395, 1.121, 5.76], [9.396, 10.03, 9.09], [5.108, 4.545, 11.919], [0.201, 0.15, 6.844], [9.241, 6.435, 7.092], [7.943, 5.784, 7.784], [0.526, 1.993, 10.145], [3.154, 8.936, 8.692], [0.134, 9.388, 11.349], [2.392, 3.824, 8.806], [5.884, 4.93, 5.191], [5.578, 4.233, 21.792], [5.58, 7.734, 21.785], [8.106, 0.74, 21.986], [0.538, 8.039, 19.45], [8.103, 7.738, 21.983], [4.322, 0.733, 23.369], [5.906, 0.823, 19.603], [9.571, 4.236, 23.381], [2.852, 7.73, 21.976], [1.54, 4.055, 17.952], [1.245, 1.845, 15.444], [0.331, 0.746, 21.788], [3.603, 2.478, 14.639], [3.838, 5.222, 19.718], [4.323, 4.231, 23.375], [5.58, 5.462, 16.107], [3.822, 8.521, 16.516], [5.612, 2.485, 23.749], [10.205, 9.789, 18.615], [0.327, 4.234, 21.798], [9.572, 7.737, 23.37], [7.831, 5.922, 18.376], [0.433, 4.101, 19.627], [3.172, 2.479, 23.804], [4.164, 7.366, 18.183], [2.127, 9.198, 15.776], [0.363, 9.488, 23.732], [6.888, 0.492, 17.764], [1.74, 9.484, 22.265], [0.329, 7.732, 21.788], [2.856, 0.737, 21.979], [3.173, 9.481, 23.79], [6.156, 4.607, 17.98], [2.697, 0.793, 19.623], [5.366, 4.014, 19.715], [7.541, 6.048, 16.408], [8.422, 5.992, 23.803], [9.575, 0.738, 23.373], [5.582, 0.744, 21.79], [1.736, 2.484, 22.278], [1.254, 5.94, 19.988], [5.611, 9.485, 23.737], [1.51, 2.407, 20.172], [6.988, 5.986, 22.274], [2.92, 2.651, 16.488], [8.103, 4.237, 21.995], [5.168, 9.881, 16.165], [3.173, 5.986, 23.801], [5.493, 7.986, 19.614], [6.99, 9.488, 22.273], [4.403, 9.909, 19.38], [6.919, 9.541, 20.102], [8.323, 9.292, 18.068], [6.834, 2.533, 20.153], [4.32, 7.731, 23.364], [1.735, 5.981, 22.277], [8.424, 9.487, 23.801], [2.706, 5.739, 18.237], [0.362, 5.988, 23.749], [6.988, 2.488, 22.28], [4.596, 7.144, 15.385], [9.025, 9.504, 16.278], [9.171, 7.466, 18.843], [4.291, 2.159, 19.718], [6.588, 6.065, 20.088], [6.766, 7.902, 18.111], [1.812, 9.498, 20.162], [9.184, 4.528, 18.883], [8.424, 2.486, 23.809], [5.611, 5.985, 23.741], [0.364, 2.483, 23.752], [2.852, 4.233, 21.992], [3.672, 4.68, 16.715], [6.519, 1.369, 15.093], [2.082, 7.335, 12.886], [8.942, 1.345, 13.28], [2.218, 1.036, 17.755], [5.506, 2.642, 13.451], [0.619, 0.022, 16.554], [6.065, 4.304, 14.71], [3.954, 8.401, 12.164], [9.058, 7.678, 10.302], [1.959, 1.842, 13.258], [1.574, 7.429, 17.874], [0.586, 7.22, 15.106], [5.245, 7.012, 11.246], [8.668, 3.906, 15.35], [7.326, 8.929, 14.437]]}, "structure_after_r2SCAN": {"cell_angstrom": [10.5, 10.5, 29.0], "elements": "Si Si O O O O O Si O O Si O O O Si O O O Si O O Si Si O O O O Si O O O O Si O Si O Si O Si O O O O O Si O Si Si Si O O Si Si O O O O O O Si O O O O O Si O Si Si O Si O O O O Hf O Hf Hf Hf O O O O O O Hf Hf Hf O O O Hf Hf Hf O O O O O Hf O O O O Hf Hf O O Hf O Hf O O O Hf Hf O O O Hf Hf O O Hf O Hf Hf O Hf O Hf O O O O O O O O O O O O O O O Tl O Ho Ho O Ho O Ho O Tl O Tl Tl", "tags": "0001110101000000110010010001101100011110110111111000000001011011000101102221221221121121121221121121222211112222121212121211112221221111111122221111111111111111", "positions_angstrom": [[7.484, 8.54, 6.156], [7.099, 0.85, 6.144], [1.597, 6.34, 5.813], [5.473, 9.931, 12.012], [3.793, 2.68, 11.678], [8.074, 9.813, 11.413], [4.735, 9.194, 8.822], [1.635, 9.968, 11.021], [6.748, 2.186, 5.278], [1.444, 0.68, 9.987], [2.865, 2.581, 6.281], [6.34, 3.605, 7.388], [8.898, 7.745, 6.202], [1.711, 3.65, 5.844], [1.023, 4.974, 6.455], [5.766, 0.5, 7.044], [7.537, 6.051, 11.937], [10.298, 5.719, 12.616], [5.43, 6.338, 5.919], [4.28, 2.982, 5.64], [6.927, 1.62, 11.84], [6.027, 9.98, 8.294], [9.657, 0.68, 7.974], [0.207, 2.09, 11.688], [5.428, 6.012, 7.534], [2.886, 7.628, 7.77], [1.308, 4.886, 8.057], [6.119, 5.899, 11.138], [1.067, 6.516, 10.472], [9.919, 5.189, 6.263], [6.549, 0.273, 9.586], [2.344, 4.792, 12.068], [6.574, 5.019, 8.171], [10.076, 2.051, 8.769], [5.82, 3.424, 5.847], [1.522, 3.262, 9.949], [6.646, 0.176, 11.216], [4.967, 2.248, 16.898], [1.317, 6.095, 12.028], [6.456, 7.503, 5.489], [3.578, 4.572, 9.64], [9.38, 5.129, 10.292], [7.07, 8.876, 7.704], [8.427, 3.785, 12.67], [3.649, 4.215, 11.236], [6.449, 5.078, 9.759], [8.896, 5.086, 11.888], [5.935, 1.255, 16.028], [9.282, 9.257, 10.505], [3.097, 2.569, 7.88], [2.08, 8.963, 5.684], [1.762, 10.338, 6.514], [2.645, 7.499, 6.165], [8.332, 1.097, 7.164], [2.472, 10.2, 7.958], [7.482, 9.965, 5.344], [10.321, 6.966, 8.214], [2.602, 8.863, 10.242], [4.007, 6.961, 5.476], [10.107, 6.512, 9.775], [2.444, 10.357, 12.35], [2.395, 1.121, 5.76], [9.418, 10.023, 9.086], [5.076, 4.788, 11.832], [0.201, 0.15, 6.844], [9.241, 6.435, 7.092], [7.943, 5.784, 7.784], [0.536, 2.022, 10.123], [3.154, 8.936, 8.692], [0.158, 9.405, 11.37], [2.407, 3.845, 8.767], [5.884, 4.93, 5.191], [5.627, 4.753, 21.192], [5.629, 8.254, 21.185], [8.155, 1.26, 21.386], [0.666, 8.542, 18.868], [8.152, 8.258, 21.383], [4.37, 1.254, 22.769], [5.898, 1.35, 18.962], [9.62, 4.756, 22.781], [2.9, 8.25, 21.376], [1.623, 4.567, 17.4], [1.348, 2.424, 15.002], [0.38, 1.266, 21.187], [3.849, 2.609, 14.353], [3.927, 5.782, 19.175], [4.372, 4.752, 22.774], [5.584, 6.024, 15.59], [3.715, 9.028, 15.977], [5.66, 3.006, 23.149], [10.333, 10.302, 18.082], [0.376, 4.754, 21.198], [9.62, 8.257, 22.77], [7.906, 6.443, 17.784], [0.482, 4.616, 19.035], [3.221, 3.0, 23.203], [4.387, 7.743, 17.459], [2.064, 9.774, 15.202], [0.412, 10.008, 23.132], [7.034, 0.866, 17.25], [1.789, 10.004, 21.664], [0.378, 8.252, 21.187], [2.904, 1.257, 21.378], [3.222, 10.002, 23.19], [6.221, 5.157, 17.411], [2.745, 1.304, 19.091], [5.417, 4.508, 19.133], [7.575, 6.586, 15.811], [8.471, 6.512, 23.202], [9.624, 1.258, 22.772], [5.631, 1.264, 21.19], [1.785, 3.004, 21.677], [1.323, 6.466, 19.36], [5.66, 10.005, 23.136], [1.527, 2.911, 19.571], [7.036, 6.506, 21.674], [3.022, 3.086, 16.044], [8.152, 4.757, 21.395], [5.103, 10.376, 15.725], [3.222, 6.507, 23.2], [5.582, 8.488, 19.008], [7.039, 10.008, 21.673], [4.438, 10.375, 18.806], [6.95, 10.055, 19.528], [8.447, 9.778, 17.577], [6.866, 3.036, 19.538], [4.369, 8.251, 22.764], [1.784, 6.501, 21.677], [8.473, 10.007, 23.201], [2.808, 6.238, 17.685], [0.411, 6.508, 23.148], [7.036, 3.008, 21.679], [4.488, 7.756, 14.643], [9.135, 9.93, 15.79], [9.332, 7.931, 18.25], [4.276, 2.708, 19.265], [6.684, 6.587, 19.504], [6.909, 8.397, 17.56], [1.893, 10.001, 19.595], [9.244, 5.022, 18.276], [8.473, 3.006, 23.208], [5.66, 6.505, 23.141], [0.412, 3.004, 23.151], [2.901, 4.753, 21.392], [3.753, 5.132, 16.191], [6.676, 1.84, 14.762], [2.034, 7.28, 12.825], [8.979, 1.419, 13.234], [2.312, 1.479, 17.206], [5.721, 2.933, 13.112], [0.616, 0.574, 16.024], [6.056, 4.699, 14.386], [3.986, 8.435, 12.373], [9.106, 7.678, 10.312], [2.164, 1.992, 12.97], [1.846, 8.047, 17.298], [0.348, 7.734, 14.728], [5.247, 7.219, 11.177], [8.496, 4.066, 15.199], [7.376, 8.838, 14.089]]}, "notes_on_the_results": {"known_limit": "Where our DFT code holds a lanthanide's 4f shell in the core, it uses pslibrary's PAW files with an added f projector. That projector was set by agreement with VASP, so a repeat in VASP isn't wholly independent. "}, "run_times": ["melt and quench of 2 cells with the learned potential PET-MAD, 64 runs (160 atoms): 2,707 to 10,926 s each on 4 vCPUs (AMD EPYC, Intel Xeon).", "r²SCAN relaxation in our DFT code, 126 runs (160 atoms): 123 to 1,698 s each on 16 vCPUs (AMD EPYC, Intel Xeon).", "HSE06 single point in our DFT code, 4 runs (160 atoms): 469 to 783 s each on 16 vCPUs (AMD EPYC, Intel Xeon)."]}